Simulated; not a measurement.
{"formula": "Ba2(HF)3(AsF6)(BF4)2F", "space_group": "P6_3/mmc", "property": "phonon spectrum", "method": {"name": "harmonic phonons by finite displacements in r²SCAN", "program": "Our DFT code for the forces and phonopy 4.13 for the interpolation, with our own scripts for the force constants and sums", "known_error": "In our tests of r²SCAN, 11 of 136 crystals with a measured structure had an imaginary mode, and in 7 crystals whose lowest mode was at 20i to 73i cm⁻¹, VASP's lay within 9 cm⁻¹ of it."}, "notes": ["The force constants are from frozen waves at 4 distinct wavevectors, on a superlattice that is at least 13 Å across.", "The LO–TO splitting is from Born charges and ε∞ found by perturbation theory in our DFT code with r²SCAN.", "The zone's boundary is listed only where a wave doubles the cell.", "The dispersion's lines are in the reciprocal axes of the conventional cell, and run from Γ up to the wave that doubles the primitive cell. A point with * is interpolated, which is least sure for the lowest branches, and can make a real mode imaginary. At ζ = 0 the longitudinal modes have their shift for that direction. Only the lowest and the highest modes are listed, and … stands for the rest.", "A negative frequency is an imaginary one.", "The remaining notes are on the crystal's structure and ground state.", "The gap of a halide in r²SCAN is typically 25 to 35% too narrow, by our tests."], "caution": "Some of these results are doubtful; see the notes after them.", "structure": {"cell": {"a": 6.92, "c": 17.444}, "sites": [["Ba", "4f", "1/3", "2/3", 0.1236], ["B", "4f", "1/3", "2/3", 0.6105], ["As", "2a", 0, 0, 0], ["H", "6h", 0.1124, 0.2248, 0.25], ["F", "2b", 0, 0, 0.25], ["F", "4f", "1/3", "2/3", 0.5296], ["F", "6h", 0.1959, 0.3918, 0.25], ["F", "12k", 0.1182, 0.2364, 0.0577], ["F", "12k", 0.4435, 0.887, 0.6367]], "relaxed_in": "r²SCAN", "starting_structure": "a calculated one from the Materials Project"}, "values": {"has_imaginary_modes": true, "most_imaginary_frequency_cm-1": -47, "most_imaginary_at": "Γ", "highest_frequency_cm-1": 2941, "optical_frequencies_at_gamma_cm-1": [-47, -43, -28, -28, -28, -28, 20, 20, 48, 48, 48, 50, 51, 51, 52, 53, 53, 54, 60, 60, 66, 69, 79, 81, 82, 82, 82, 82, 83, 83, 83, 91, 91, 95, 96, 96, 98, 99, 101, 101, 106, 107, 117, 128, 130, 130, 130, 130, 135, 135, 135, 135, 144, 144, 144, 144, 154, 164, 164, 164, 164, 188, 208, 232, 232, 235, 235, 235, 235, 344, 344, 344, 344, 344, 344, 345, 345, 353, 353, 353, 353, 353, 353, 378, 378, 378, 378, 390, 391, 391, 397, 458, 458, 458, 458, 519, 519, 520, 520, 520, 520, 520, 520, 530, 530, 532, 533, 562, 562, 563, 563, 680, 680, 681, 681, 682, 682, 691, 705, 787, 788, 788, 789, 881, 881, 1017, 1021, 1021, 1021, 1021, 1037, 1043, 1046, 1046, 1047, 1047, 1055, 1060, 1060, 1060, 1062, 1062, 1085, 1087, 1087, 1088, 1088, 2395, 2395, 2395, 2395, 2941, 2941], "frequencies_at_zone_boundary_cm-1": {"A": [-45, -45, -28, -28, -28, -28, 14, 14, 14, 14, 30, 30, 49, 49, 49, 49, 53, 53, 57, 57, 57, 57, 58, 58, 72, 72, 82, 82, 82, 82, 86, 86, 86, 86, 90, 90, 93, 93, 100, 100, 100, 100, 105, 105, 113, 113, 130, 130, 130, 130, 135, 135, 135, 135, 144, 144, 144, 144, 148, 148, 164, 164, 164, 164, 210, 210, 232, 232, 235, 235, 235, 235, 344, 344, 344, 344, 345, 345, 345, 345, 353, 353, 353, 353, 353, 353, 378, 378, 378, 378, 391, 391, 397, 397, 458, 458, 458, 458, 519, 519, 519, 519, 520, 520, 520, 520, 531, 531, 532, 532, 562, 562, 562, 562, 681, 681, 681, 681, 682, 682, 705, 705, 788, 788, 789, 789, 881, 881, 1021, 1021, 1021, 1021, 1039, 1039, 1047, 1047, 1047, 1047, 1057, 1057, 1061, 1061, 1061, 1061, 1087, 1087, 1088, 1088, 1088, 1088, 2395, 2395, 2395, 2395, 2941, 2941], "M": [-40, -39, 38, 40, 42, 46, 46, 47, 49, 50, 50, 51, 52, 52, 56, 56, 57, 60, 61, 62, 63, 63, 65, 66, 67, 69, 69, 69, 70, 73, 73, 80, 87, 90, 91, 91, 94, 97, 100, 111, 114, 116, 116, 117, 117, 117, 122, 123, 124, 126, 126, 129, 131, 135, 137, 139, 140, 143, 149, 156, 166, 166, 166, 166, 189, 191, 230, 230, 234, 234, 234, 234, 343, 343, 345, 345, 345, 346, 346, 346, 351, 351, 352, 353, 355, 356, 378, 378, 379, 380, 385, 386, 388, 391, 457, 458, 471, 473, 519, 519, 520, 520, 520, 521, 522, 522, 529, 529, 531, 532, 562, 562, 569, 571, 681, 681, 682, 682, 683, 686, 693, 696, 787, 788, 788, 788, 884, 884, 1015, 1017, 1019, 1019, 1020, 1026, 1027, 1027, 1032, 1036, 1051, 1052, 1063, 1066, 1081, 1083, 1083, 1084, 1091, 1097, 1105, 1112, 2396, 2396, 2504, 2512, 2929, 2932], "L": [-40, -40, 39, 39, 44, 44, 46, 46, 48, 48, 51, 51, 53, 53, 54, 54, 60, 60, 63, 63, 63, 63, 63, 63, 67, 67, 68, 68, 73, 73, 78, 78, 88, 88, 93, 93, 93, 93, 105, 105, 110, 110, 116, 116, 120, 120, 124, 124, 126, 126, 128, 128, 132, 132, 139, 139, 140, 140, 152, 152, 166, 166, 166, 166, 190, 190, 230, 230, 234, 234, 234, 234, 343, 343, 345, 345, 345, 345, 346, 346, 351, 351, 352, 352, 356, 356, 378, 378, 380, 380, 386, 386, 390, 390, 458, 458, 472, 472, 519, 519, 520, 520, 520, 520, 522, 522, 529, 529, 532, 532, 562, 562, 570, 570, 681, 681, 682, 682, 684, 684, 695, 695, 787, 787, 788, 788, 884, 884, 1016, 1016, 1019, 1019, 1022, 1022, 1028, 1028, 1034, 1034, 1052, 1052, 1065, 1065, 1082, 1082, 1083, 1083, 1094, 1094, 1109, 1109, 2396, 2396, 2508, 2508, 2931, 2931]}, "dispersion_cm-1": {"(ζ, 0, 0)": {"ζ = 0": [-47, -43, -28, -28, -28, -28, 0, 0, 0, 20, 20, 48, 48, 48, 50, 51, 52, 53, 53, 54, 54, 60, 60, 66, "…", 1116, 2395, 2395, 2395, 2480, 2941, 2941], "ζ = 1/4*": [-39, -38, -18, -8, 20, 21, 24, 28, 37, 39, 47, 48, 49, 51, 52, "…", 2396, 2460, 2497, 2935, 2937], "ζ = 1/2": [-40, -39, 38, 40, 42, 46, 46, 47, 49, 50, 51, 51, 52, 52, 56, "…", 2396, 2504, 2512, 2929, 2932]}, "(ζ, ζ, 0)": {"ζ = 0": [-47, -43, -28, -28, -28, -28, 0, 0, 0, 20, 20, 48, 48, 48, 50, 51, 52, 53, 53, 54, 54, 60, 60, 66, "…", 1116, 2395, 2395, 2395, 2480, 2941, 2941], "ζ = 1/3*": [-4, 11, 20, 20, 26, 26, 47, 50, 51, 52, 52, 52, 53, 54, 59, 59, 62, 62, 67, 67, 68, 68, "…", 1101, 1101, 2400, 2400, 2510, 2510, 2928, 2930], "ζ = 1/2": [-40, -39, 38, 40, 42, 46, 46, 47, 49, 50, 51, 51, 52, 52, 56, "…", 2396, 2504, 2512, 2929, 2932]}, "(0, 0, ζ)": {"ζ = 0": [-47, -43, -28, -28, -28, -28, 0, 0, 0, 20, 20, 48, 48, 48, 50, 51, 51, 52, 53, 53, 54, 60, 60, 66, 71, "…", 1088, 1088, 1088, 2395, 2395, 2395, 2395, 2941, 2941], "ζ = 1/4*": [-46, -44, -28, -28, -28, -28, 8, 8, 15, 19, 19, 42, 48, 48, 51, 51, 52, 54, 54, 55, 55, 59, 59, 63, "…", 1088, 1088, 1088, 1088, 2395, 2395, 2395, 2395, 2941, 2941], "ζ = 1/2": [-45, -45, -28, -28, -28, -28, 14, 14, 14, 14, 30, 30, 49, 49, 49, 49, 53, 53, 57, 57, 57, 57, 58, 58, 72, 72, 82, 82, 82, 82, 86, 86, 86, 86, 90, 90, 93, 93, 100, 100, 100, 100, 105, 105, "…", 1061, 1061, 1061, 1061, 1087, 1087, 1088, 1088, 1088, 1088, 2395, 2395, 2395, 2395, 2941, 2941]}}, "density_of_states": {"bin_width_cm-1": 200, "percent_of_modes": [40, 18, 13, 8, 1, 14, 0, 0, 0, 0, 0, 1, 1, 0, 1], "percent_imaginary": 2.0}, "mean_frequency_cm-1": null, "zero_point_energy_meV_per_atom": null, "vibrational_entropy_J_per_K_mol_atoms": null, "isochoric_heat_capacity_J_per_K_mol_atoms": null}, "ground_state": {"method": "r²SCAN", "program": "our DFT code", "energy_above_hull_meV_per_atom": 0, "magnetic_order": "none"}, "notes_on_the_results": {"notes": ["There are imaginary modes at 4 of the 4 wavevectors that were calculated. The lowest calculated mode is 47i cm⁻¹ at Γ. It has 100% of its kinetic energy on F, and moves the atoms mostly perpendicular to c. F moves furthest. So the crystal would distort at 0 K, unless zero-point motion prevents it. Heat can make such a structure stable, which harmonic phonons can't show.", "The optical frequencies at Γ are without the shift of the longitudinal modes, which takes none above the highest.", "The sums over the modes don't count as values, since they need every mode to be real. With every imaginary mode, which is 2.0% of all, taken as a real one of the same size, the sums over the zone give a mean frequency of 482 cm⁻¹, a zero-point energy of 89.5 meV per atom, and at 298 K an entropy of 24.9 and a heat capacity of 17.3 J/(K·mol of atoms). The lowest gap in the spectrum runs from 180 to 188 cm⁻¹."]}, "run_times": {"this_property": ["Our DFT code, r²SCAN single point (52 atoms, 24 k-points): 42 s on 4 vCPUs (AMD EPYC).", "Our DFT code, r²SCAN single point, 80 runs: from 15 s (52 atoms, 24 k-points) to 49 s (104 atoms, 12 k-points) on 16 vCPUs, summing to 42 min.", "Our DFT code, r²SCAN DFPT permittivity and Born charges with their ground state (52 atoms, 32 k-points, further k-points of its own for the field's response): 33 s on 16 vCPUs (AMD EPYC).", "phonopy, phonon spectrum and thermal properties from given force constants (52 atoms): 12 s on 4 vCPUs (AMD EPYC).", "phonopy, phonon density of states from given force constants (52 atoms): 5 s on 4 vCPUs (AMD EPYC).", "phonopy, phonon dispersion from given force constants (52 atoms): 3 s on 4 vCPUs (AMD EPYC).", "Together these used 11 vCPU-hours."]}}